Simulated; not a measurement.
{"material": "amorphous Sb₂₂As₁₄Se₆₄", "nominal_atomic_percent": {"As": 14.0, "Sb": 22.0, "Se": 64.0}, "how_its_cells_were_made": "A learned potential (a NEP) cooled 6 melts of about 100 atoms (starting temperature 1200 K) at 0.7 K/ps, under 0.3 GPa, and another, PET-MAD, annealed them. VASP, in r²SCAN+rVV10 without spin, then relaxed each glass's atoms and volume at 0 K. The melts were cooled under a load, which was chosen to bring six trial glasses near their measured densities. So fast a quench leaves more disorder than a real glass has, and the composition may really crystallise or unmix.", "cell": "Number 5 of 6. One cell's values scatter about the glass's.", "atoms_in_the_cell": {"As": 14, "Sb": 22, "Se": 64}, "structure": {"method": "A learned potential's quench, last relaxed in r²SCAN+rVV10 by our DFT code.", "cubic_cell_side_angstrom": 14.336, "positions_angstrom": {"As": [[4.21, 3.91, 7.26], [9.4, 2.54, 5.64], [3.62, 11.86, 9.25], [0.91, 7.08, 14.01], [1.13, 2.03, 8.09], [8.83, 4.95, 10.65], [9.7, 5.48, 2.17], [0.0, 0.72, 1.25], [1.75, 0.24, 10.7], [4.44, 3.78, 13.22], [7.46, 11.96, 11.15], [2.11, 11.72, 12.46], [10.32, 1.68, 11.98], [11.87, 10.58, 6.47]], "Sb": [[1.09, 1.94, 4.55], [6.85, 7.92, 3.68], [7.01, 2.88, 3.02], [9.87, 11.61, 0.17], [7.95, 7.7, 14.11], [5.32, 10.29, 6.1], [11.97, 14.18, 5.62], [6.23, 1.34, 11.46], [3.96, 8.95, 0.69], [7.93, 8.4, 10.08], [5.85, 12.24, 0.4], [12.83, 4.22, 12.39], [13.29, 10.78, 13.37], [8.64, 6.23, 6.89], [13.27, 8.14, 3.19], [8.3, 13.43, 3.43], [1.7, 12.62, 3.26], [12.75, 6.83, 6.99], [6.88, 13.59, 7.0], [0.32, 8.14, 10.5], [1.78, 8.7, 5.96], [10.94, 11.93, 9.71]], "Se": [[14.19, 8.94, 7.91], [3.87, 9.7, 10.38], [11.73, 9.72, 0.8], [4.02, 1.66, 6.32], [10.05, 1.77, 3.58], [2.18, 4.19, 8.57], [4.89, 0.59, 8.25], [13.75, 2.66, 6.57], [5.42, 12.73, 5.01], [14.16, 1.6, 10.07], [10.47, 4.72, 5.82], [8.21, 2.45, 12.78], [10.03, 10.22, 8.0], [2.79, 10.98, 6.68], [12.6, 13.08, 7.96], [0.89, 13.8, 12.81], [11.72, 12.79, 12.98], [4.39, 3.21, 2.71], [6.7, 6.93, 11.86], [6.98, 2.44, 5.66], [14.15, 6.26, 4.86], [3.14, 7.37, 13.13], [10.2, 1.09, 7.28], [12.47, 9.31, 11.31], [2.21, 3.95, 12.34], [11.22, 8.34, 5.47], [9.13, 10.2, 11.61], [0.17, 10.13, 4.47], [12.08, 5.63, 1.45], [10.23, 13.66, 1.68], [6.46, 0.5, 2.18], [11.47, 2.48, 13.93], [6.83, 5.7, 5.01], [2.82, 4.99, 5.6], [5.88, 9.95, 13.48], [4.68, 1.38, 13.53], [1.34, 7.62, 1.95], [10.1, 6.92, 10.05], [1.27, 12.56, 9.41], [5.96, 6.88, 1.31], [3.91, 5.35, 3.51], [13.42, 2.2, 2.95], [4.19, 12.68, 11.55], [7.42, 11.2, 2.21], [8.79, 5.2, 0.02], [7.63, 4.48, 8.55], [5.17, 3.71, 10.93], [0.82, 13.83, 5.43], [5.4, 7.93, 7.51], [13.79, 5.84, 10.11], [8.79, 13.53, 9.82], [10.92, 3.55, 10.39], [7.79, 9.55, 5.48], [0.93, 4.55, 14.22], [2.29, 0.6, 2.04], [3.49, 7.97, 8.81], [2.6, 11.32, 0.43], [6.52, 11.35, 8.25], [11.98, 6.44, 13.59], [9.32, 7.87, 2.59], [10.94, 11.91, 4.69], [13.75, 12.82, 2.04], [7.71, 13.31, 13.15], [4.36, 9.03, 3.95]]}}, "density": {"method": "The volume that VASP's r²SCAN+rVV10 gave after the learned potential's quench.", "known_error": "It was about 4% under the measured density in 32 chalcogenide glasses and films.", "g_per_cm3": 4.95}, "thermal_conductivity": {"method": "Calculated by the harmonic theory of Allen and Feldman, in r²SCAN+rVV10 without spin, by our plane-wave PAW DFT code. That relaxed the cell's atoms again at its volume, to 0.003 eV/Å, and found its force constants by perturbation theory, at 300 eV and Γ. They were interpolated to 4×4×4 wavevectors. The long-ranged forces of the Born charges are left out in this cell, where the filled and empty levels at that k-point, which may be a defect's, lie within 0.5 eV, and the levels there are smeared by 0.05 eV. A mode's diffusivity sums its couplings to the others by the heat flux, and we gave that sum's delta function a Gaussian's standard deviation of 0.35 meV, which is four spacings of the lower half of the modes. The modes have Bose–Einstein statistics, and the structure is frozen at every temperature. Anharmonicity, the long free paths of sound waves, any electrons' heat and a film's interfaces are left out.", "known_error": "It usually reads low, and it failed its check on changes. For about 35 chalcogenide glasses and films at room temperature, it gave a median of about 0.75 of the measured value, and 0.6 to 1.15 for eight in ten. Most bulk selenides read about 0.7, as did Ge₂Sb₂Te₅, the best-measured film, while one laboratory's films and two Te-rich glasses mostly read high. It followed the changes among bulk Ge–Ga–Se glasses, but among like tellurides it did worse than assuming none. Other temperatures are unchecked, and many such glasses soften or crystallise below 600 K.", "at_300_k_w_per_m_k": 0.156, "along_x_y_and_z_at_300_k_w_per_m_k": [0.159, 0.138, 0.171], "by_temperature_w_per_m_k": {"100 K": 0.141, "150 K": 0.149, "200 K": 0.153, "250 K": 0.155, "300 K": 0.156, "400 K": 0.157, "500 K": 0.157, "600 K": 0.157}}, "run_times": ["r²SCAN+rVV10 relaxation, perturbation theory and Allen–Feldman sums in our DFT code (100 atoms): 944 s on 16 vCPUs (AMD EPYC)."]}